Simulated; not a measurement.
{"formula": "PbHfO3", "space_group": "Pbam", "property": "relaxed structure and ground state", "method": {"name": "revPBE+D3", "program": "dft", "in_general": "The crystal is relaxed with density functional theory in a plane-wave PAW code, using revPBE+D3, with spin. That is revPBE, a GGA functional, with the D3(BJ) correction for dispersion forces. DFT starts from a learned potential's guess (PET-MAD or PET-OMat) where that lies near the starting structure, and from the starting structure too where the guess goes far. A few collinear magnetic orders are tried wherever a moment survives, and the relaxation keeps the starting symmetry unless such an order lowers it. All this is at 0 K, for perfectly ordered crystals, without zero-point energy, spin–orbit coupling or a Hubbard U.", "caveats": ["Spin–orbit coupling, which is left out, may narrow this gap. In our tests on 186 insulators with lead, pooled over methods from PBE and r²SCAN to hybrids and G₀W₀, it took 0.3 eV off the gap in the median, and up to 1.4."]}, "structure": {"cell": {"a": 5.863, "b": 11.772, "c": 8.205}, "sites": [["Pb", "4g", 0.2167, 0.1291, 0], ["Pb", "4h", 0.2149, 0.1222, 0.5], ["Hf", "8i", 0.2439, 0.3754, 0.2504], ["O", "4e", 0, 0, 0.2948], ["O", "4f", 0, 0.5, 0.2754], ["O", "4g", 0.2114, 0.9063, 0], ["O", "4h", 0.2332, 0.8427, 0.5], ["O", "8i", 0.0231, 0.2413, 0.2172]], "relaxed_in": "revPBE+D3", "starting_structure": "a measured one from the Crystallography Open Database", "before_relaxation": {"space_group": "Pbam", "cell": {"a": 5.84, "b": 11.706, "c": 8.175}, "sites": [["Pb", "4g", 0.2072, 0.1298, 0], ["Pb", "4h", 0.2114, 0.1232, 0.5], ["Hf", "8i", 0.2421, 0.3745, 0.2545], ["O", "4e", 0, 0, 0.2932], ["O", "4f", 0, 0.5, 0.265], ["O", "4g", 0.1996, 0.9017, 0], ["O", "4h", 0.2329, 0.8439, 0.5], ["O", "8i", 0.028, 0.241, 0.219]]}}, "values": {"volume_Å3_per_atom": 14.16, "density_g_per_cm3": 10.17, "formation_energy_eV_per_atom": -2.493, "band_gap_eV": 2.64, "least_direct_gap_eV": 2.67, "magnetic_order": "none"}, "measured": ["Measured at an unlisted temperature: a = 5.840 Å, b = 11.706 Å and c = 8.175 Å (Philosophical Magazine, Part A 79, 847, 1999; COD 1521291). The relaxed volume is 1.3% larger. In the measured cell, the relaxed fractional coordinates put every atom within 0.09 Å of its measured place."], "notes_on_the_results": {"notes": ["Relaxed PbHfO₃: space group Pbam, 40 atoms in the primitive cell, 14.16 Å³ per atom, 10.17 g/cm³", "Neighbours: Pb1 has 6 O (4 at 2.49 to 2.62 and 2 at 2.95 Å) [4 more O at 3.13 to 3.19 Å]. Pb2 has 8 O at 2.55 to 2.94 Å [4 more O at 3.26 to 3.35 Å]. Hf has 6 O at 2.06 to 2.15 Å [HfO₆ octahedron, angles 84 to 97°]. O1, O3 and O4 have 2 Hf at 2.09 to 2.13 Å (155 to 160° apart) and 2 Pb at 2.54 to 2.66 Å. O2 has 2 Hf at 2.06 Å (169° apart) and 2 Pb at 2.87 Å. O5 has 2 Hf at 2.06 and 2.15 Å (162° apart) and 3 Pb (1 at 2.49, 1 at 2.94 and 1 at 2.95 Å). The shortest Pb–Hf distance is 3.44 Å and Pb–Pb 3.82 Å.", "Formation energy: −2.493 eV per atom, from fcc Pb (space group Fm-3m), hcp Hf (space group P6_3/mmc) and O₂ molecules.", "Magnetism: no moments survive from a start with parallel spins.", "Band gap (revPBE+D3): 2.64 eV, indirect, from the zone-boundary point k = (0.5, 0, 0) to Γ. The least direct gap is 2.67 eV, at Γ. Spin–orbit coupling, which is left out, may narrow this gap. In our tests on 186 insulators with lead, pooled over methods from PBE and r²SCAN to hybrids and G₀W₀, it took 0.3 eV off the gap in the median, and up to 1.4. Here k is in the reciprocal axes of the conventional cell."]}, "run_times": {"this_calculation": ["The learned potential PET-MAD, first guess at the structure, which DFT may not use (40 atoms): 22 s on 4 vCPUs (AMD EPYC).", "revPBE+D3 single point (40 atoms, 16 k-points, spin-polarised): 79 s on 4 vCPUs (AMD EPYC).", "revPBE+D3 single point (40 atoms, 80 k-points): 28 s on 16 vCPUs (Intel Xeon).", "revPBE+D3 relaxation (40 atoms, 16 k-points, 8 steps): 2.2 min on 16 vCPUs (Intel Xeon).", "revPBE+D3 single point with band energies, 2 runs (40 atoms, 16 k-points): 14 s (bands at 14 k-points) and 22 s (bands at 42 k-points) on 16 vCPUs (AMD EPYC).", "revPBE+D3 single point with band energies (40 atoms, 16 k-points, bands at 6 k-points): 34 s on 4 vCPUs (AMD EPYC).", "s-dftd3, D3 dispersion energies at several volumes (40 atoms): 1 s on 4 vCPUs (AMD EPYC).", "Together these used 61 vCPU-minutes."]}}